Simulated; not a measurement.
{"subject": "Diffusion of one Mo adatom at a close-packed step, with Al in every second site of its edge, of Mo(110)", "series": ["Mo adatoms at a close-packed step of Mo(110), with a solute in its edge, in which the solute changes"], "substrate": "The cell has Al₂Mo₇₈ and one adatom, in 10.89 × 11.76 Å at 90°, and is 24.7 Å high. It was cut from the bcc crystal (a = 3.143 Å in r²SCAN+rVV10), with close-packed rows along x, and its lowest 40 atoms are held. The slab is the vicinal (5 4 1) face, whose straight steps have no kinks and lie only four or five rows apart. The added element's arrangement is a chosen model, and wasn't compared with others, such as mixed, clustered or misfitted ones. The clean slab was relaxed in each semilocal method, also from one random shake, which found nothing lower by over 0.02 eV. No other reconstruction was tried, whatever the real face does.", "method": {"r²SCAN+rVV10": "Plane-wave PAW in the DFT code, with a cutoff of 450 eV (the middle of a smooth one), 3 × 3 k-points centred on Γ, Gaussian smearing of 0.15 eV extrapolated to zero, and a dipole correction. Spin is collinear, with a free moment. Each site and saddle is converged to 0.03 eV/Å on DFT's own forces, and each saddle's DFT curvature along its path is negative or nearly zero, unless a doubt says otherwise. Forces had an SCF tolerance of 1e-6 eV an atom, which is looser than the default. Each energy had the default, and the program's search for lower electronic states. In a magnetic slab that search keeps the order of the slab's moments.", "PBEsol": "Converged in the same way at its own lattice constant (-0.4%), with a cutoff of 420 eV. Its points began at r²SCAN+rVV10's, and it had no search of its own for other sites or paths.", "RPBE": "Converged in the same way at its own lattice constant (+1.0%), with a cutoff of 420 eV. Its points began at r²SCAN+rVV10's, and it had no search of its own for other sites or paths.", "search": "The learned potential PET-MAD-S v1.6.0 and then PET-OMAD-S v1.0.0, corrected to this case's 63 r²SCAN+rVV10 points, proposed the structures. From 36 unlike places it found 9 sites and traced 18 paths between sites, and 4 exchanges with one surface atom, of which DFT followed the lowest if it came within about 0.6 eV of the hops. Every energy here is DFT's, but which sites a saddle joins, and the stability of each point in other directions, rest on that corrected potential.", "left_out": "The energies have no zero-point or thermal part, and no spin–orbit coupling. The cell is neutral, and the surface has no defects but those named."}, "known_errors": ["Against 5 measured barriers along steps, r²SCAN+rVV10's median error is 35% (0.27 eV), and against 10 measured Ehrlich–Schwoebel barriers it is 0.15 eV (120% of their mean size), with 0.68 eV the worst. PBEsol's are 39% and 136%, and RPBE's 30% and 98%. Always guessing the median measured value would err by 18% and 0.05 eV (44%), so both miss our marks. It was noticed afterwards that one measured descent probably counts from a trap at the step's brink. Counted so, r²SCAN+rVV10's median error falls to 0.10 eV (85%), which still misses. Real steps have kinks, at which descent can be easier. On flat faces, mostly of metals, r²SCAN+rVV10's barriers have a median error of 26% against 87 measurements, which misses our mark of 20%.", "Against 26 measured adsorption energies of metal atoms, nearly all on metals, r²SCAN+rVV10's median error is 26% (0.53 eV; always guessing the measured median gives 15%), and it binds too strongly in 21. That misses our mark of 10%.", "A harder search from other starts, begun on another potential, was made for 7 random cases of this sort (1 slower one had not ended, and may do worse). It changed none of 27 barriers by over 0.03 eV, and 1 more had a value in only one of the searches. Rearranged structures are only met by chance, and it met one over 0.1 eV below the usual search's lowest in none of those cases.", "In 4 random cases at steps, one more layer with a finer k-mesh and more vacuum changed barriers by a mean of 0.02 eV (4% of their mean size) and at most 0.05 eV, and adsorption energies by a mean of 0.01 eV (1% or less of their mean size) and at most 0.01 eV. It changed one case's Ehrlich–Schwoebel barriers by more, from +0.09 to -0.06 eV by a hop, and from -0.07 to -0.16 by exchange. Wider terraces weren't tried. "], "meanings": "An adsorption energy is from the clean slab and the free atom, and is negative where the atom binds. The terrace's hop runs along the step, between the first and second rows behind the edge's own. A barrier for descending counts from the lowest site at the brink, or from the terrace's if the brink has none. An Ehrlich–Schwoebel barrier is the descent's saddle less that of the terrace's hop. In an exchange the adatom takes the place of an atom of the edge, and pushes it out to the step's foot. Exchange on the terrace and along the foot isn't covered, though on some (100) faces it is the terrace's easier move.", "doubts": ["Some of these results are doubtful; see the notes after them."], "energies_eV": {"barrier for hopping on the terrace": {"r²SCAN+rVV10": 0.626, "PBEsol": 0.612, "RPBE": 0.58}, "barrier for hopping along the step's foot": {"r²SCAN+rVV10": 0.709, "PBEsol": 0.75, "RPBE": 0.673}, "barrier for descending by a hop": {"r²SCAN+rVV10": 1.969, "PBEsol": 2.271, "RPBE": 1.943}, "Ehrlich–Schwoebel barrier, by a hop": {"r²SCAN+rVV10": 1.812, "PBEsol": 2.031, "RPBE": 1.734}, "barrier for descending by exchange": {"r²SCAN+rVV10": 0.646, "PBEsol": 0.614, "RPBE": 0.655}, "Ehrlich–Schwoebel barrier, by exchange": {"r²SCAN+rVV10": 0.489, "PBEsol": 0.374, "RPBE": 0.446}, "energy at the step's foot, from the terrace": {"r²SCAN+rVV10": -0.657, "PBEsol": -0.71, "RPBE": -0.554}, "adsorption energy at the step's foot": {"r²SCAN+rVV10": -5.408, "PBEsol": -6.535, "RPBE": -5.165}, "adsorption energy in the rearranged structure": {"r²SCAN+rVV10": -5.555}}, "agreement_between_methods": ["The barrier for hopping along the step's foot spans 0.077 eV among these 3 methods, or 11% of their mean size.", "The adsorption energy at the step's foot spans 1.370 eV among these 3 methods, or 24% of their mean size.", "Of descent by a hop and descent by exchange, descent by exchange is lower in r²SCAN+rVV10, PBEsol and RPBE.", "They agree on the sign of each energy that more than one of them gives."], "rates_per_second": {"about": "At 25, 100, 250 and 400 °C, for crossing one copy of that saddle from the site that its barrier counts from, by transition-state theory with no tunnelling or recrossing. Every method takes r²SCAN+rVV10's prefactors, which treat the adatom alone, on a held slab, as a quantum harmonic oscillator. The prefactors haven't been checked against measurements, and an error of 0.1 eV in a barrier changes a rate 49-fold at 25 °C and 5.6-fold at 400 °C.", "hopping on the terrace": {"prefactor": "2.0e12, 2.0e12, 2.0e12, 2.0e12 (from vibrations of 1.8, 4.0 and 7.1 THz at the site, and 3.8 and 7.1 THz across the saddle)", "r²SCAN+rVV10": "5.2e1, 6.9e3, 1.8e6, 4.0e7", "PBEsol": "8.9e1, 1.1e4, 2.5e6, 5.1e7", "RPBE": "3.1e2, 2.9e4, 5.1e6, 8.9e7", "fastest_over_slowest": "6, 4.2, 2.8, 2.2"}, "hopping along the step's foot": {"prefactor": "2.0e12, 2.0e12, 2.0e12, 2.0e12 (from vibrations of 2.5, 3.4 and 6.6 THz at the site, and 4.1 and 6.7 THz across the saddle)", "r²SCAN+rVV10": "2.1e0, 5.3e2, 2.9e5, 9.8e6", "PBEsol": "4.2e-1, 1.5e2, 1.2e5, 4.8e6", "RPBE": "8.4e0, 1.6e3, 6.5e5, 1.8e7", "fastest_over_slowest": "20, 11, 5.5, 3.8"}, "descending by a hop": {"prefactor": "7.8e12, 7.6e12, 7.5e12, 7.4e12 (from vibrations of 2.4, 3.8 and 7.1 THz at the site, and 2.5 and 3.5 THz across the saddle)", "r²SCAN+rVV10": "4.0e-21, 1.9e-14, 8.0e-7, 1.3e-2", "PBEsol": "3.2e-26, 1.6e-18, 9.9e-10, 7.4e-5", "RPBE": "1.1e-20, 4.4e-14, 1.4e-6, 2.1e-2", "fastest_over_slowest": "3.5e5, 2.7e4, 1.4e3, 2.9e2"}, "descending by exchange": {"prefactor": "2.0e12, 2.0e12, 2.0e12, 2.0e12 (assumed to be that for hopping on the terrace, so these rates may be tenfold off or more)", "r²SCAN+rVV10": "2.4e1, 3.7e3, 1.2e6, 2.9e7", "PBEsol": "8.2e1, 1.0e4, 2.4e6, 5.0e7", "RPBE": "1.7e1, 2.8e3, 9.6e5, 2.4e7", "fastest_over_slowest": "4.9, 3.6, 2.5, 2"}}, "sites_and_saddles_in_r²SCAN+rVV10": {"terrace site": {"nearest_neighbours_A": "1 Mo at 2.39, 1 Mo at 2.42, 1 Mo at 2.74, 1 Mo at 2.76", "distance_beyond_the_edge's_row_A": -3.74, "height_over_the_edge's_row_A": 1.93, "most_displaced_atom_of_the_slab": "Mo, by 0.13 Å", "adatom's_Bader_charge_e": -0.13, "adatom's_Hirshfeld_moment_muB": 0.01, "cell's_moment_muB": 1.34, "change_in_the_work_function_eV": -0.31, "atoms_around_the_adatom_A": "Mo 0.00 0.00 0.00; Mo 0.95 0.93 -1.99; Mo -0.89 -1.64 -1.54; Mo -1.75 0.93 -1.90; Mo 1.81 -1.51 -1.44; Mo 0.05 -0.74 -3.89"}, "saddle on the terrace": {"energy_over_the_terrace_site_eV": 0.626, "nearest_neighbours_A": "1 Mo at 2.31, 1 Mo at 2.34", "distance_beyond_the_edge's_row_A": -3.73, "height_over_the_edge's_row_A": 1.94, "most_displaced_atom_of_the_slab": "Mo, by 0.16 Å", "adatom's_Bader_charge_e": -0.09, "adatom's_Hirshfeld_moment_muB": 0.0, "change_in_the_work_function_eV": -0.27, "adatom's_rough_share_of_the_motion_along_the_path": 0.94, "atoms_around_the_adatom_A": "Mo 0.00 0.00 0.00; Mo 0.45 -1.69 -1.52; Mo -0.49 1.01 -2.05; Mo 2.22 0.87 -1.95; Mo -2.24 -1.58 -1.52; Mo -3.20 0.96 -1.99; Mo 3.18 -1.70 -1.53; Mo 1.35 -0.73 -3.88; Mo -1.36 -0.76 -3.87"}, "site at the brink": {"energy_over_the_terrace_site_eV": 0.469, "nearest_neighbours_A": "2 Mo at 2.34, 1 Mo at 2.78", "distance_beyond_the_edge's_row_A": -1.21, "height_over_the_edge's_row_A": 1.84, "most_displaced_atom_of_the_slab": "Al, by 0.12 Å", "adatom's_Bader_charge_e": -0.33, "adatom's_Hirshfeld_moment_muB": -0.01, "cell's_moment_muB": 1.2, "change_in_the_work_function_eV": -0.29, "atoms_around_the_adatom_A": "Mo 0.00 0.00 0.00; Mo -0.74 -1.60 -1.54; Mo 0.90 0.95 -1.94; Mo -1.85 0.90 -1.87; Al 1.94 -1.57 -1.31; Mo 0.05 -0.78 -3.80; Al -3.49 -1.60 -1.42"}, "saddle of the descent by a hop": {"energy_over_the_terrace_site_eV": 2.438, "nearest_neighbours_A": "1 Mo at 2.27", "distance_beyond_the_edge's_row_A": 0.96, "height_over_the_edge's_row_A": 1.9, "most_displaced_atom_of_the_slab": "Mo, by 0.08 Å", "adatom's_Bader_charge_e": -0.19, "adatom's_Hirshfeld_moment_muB": 3.04, "cell's_moment_muB": 4.2, "change_in_the_work_function_eV": -0.36, "adatom's_rough_share_of_the_motion_along_the_path": 0.93, "atoms_around_the_adatom_A": "Mo 0.00 0.00 0.00; Mo 0.90 0.61 -1.99; Al -1.85 0.53 -1.87; Mo -0.18 3.03 -2.40; Mo -0.17 -1.18 -3.72; Al 3.60 0.53 -1.87"}, "saddle of the descent by exchange": {"energy_over_the_terrace_site_eV": 1.115, "nearest_neighbours_A": "1 Mo at 2.30, 1 Mo at 2.49, 1 Mo at 2.54", "distance_beyond_the_edge's_row_A": -0.88, "height_over_the_edge's_row_A": 1.31, "most_displaced_atom_of_the_slab": "Mo, by 0.95 Å, with its neighbours 1 Mo at 2.30, 1 Mo at 2.42, 1 Mo at 2.66 Å", "adatom's_Bader_charge_e": -0.4, "adatom's_Hirshfeld_moment_muB": 0.0, "cell's_moment_muB": 1.32, "change_in_the_work_function_eV": -0.26, "adatom's_rough_share_of_the_motion_along_the_path": 0.29, "atoms_around_the_adatom_A": "Mo 0.00 0.00 0.00; Mo -0.37 -2.05 -0.98; Mo 1.33 1.48 -1.50; Mo -1.51 1.37 -1.51; Al 2.29 -1.13 -0.93; Mo 0.38 -0.41 -3.15; Al -3.04 -1.12 -0.93; Mo -2.33 -0.32 -3.38"}, "site at the step's foot": {"energy_over_the_terrace_site_eV": -0.657, "nearest_neighbours_A": "1 Mo at 2.36, 1 Mo at 2.60, 1 Mo at 2.70, 1 Mo at 2.82", "distance_beyond_the_edge's_row_A": 2.55, "height_over_the_edge's_row_A": -0.15, "most_displaced_atom_of_the_slab": "Mo, by 0.13 Å", "adatom's_Bader_charge_e": -0.19, "adatom's_Hirshfeld_moment_muB": 0.01, "cell's_moment_muB": 1.44, "change_in_the_work_function_eV": -0.08, "atoms_around_the_adatom_A": "Mo 0.00 0.00 0.00; Mo 0.62 0.77 -2.14; Mo -1.21 -1.69 -1.56; Mo -1.10 2.44 -0.29; Mo 1.52 -1.79 -1.56; Al 1.61 2.45 -0.14; Mo -2.19 0.79 -1.95; Mo 3.32 0.79 -1.98; Mo -0.34 -0.91 -3.98; Mo -0.28 3.28 -2.50"}, "saddle along the step's foot": {"energy_over_the_terrace_site_eV": 0.052, "nearest_neighbours_A": "1 Mo at 2.34, 1 Mo at 2.39", "distance_beyond_the_edge's_row_A": 2.69, "height_over_the_edge's_row_A": -0.19, "most_displaced_atom_of_the_slab": "Mo, by 0.09 Å", "adatom's_Bader_charge_e": -0.23, "adatom's_Hirshfeld_moment_muB": 0.0, "cell's_moment_muB": 1.27, "change_in_the_work_function_eV": -0.12, "adatom's_rough_share_of_the_motion_along_the_path": 0.93, "atoms_around_the_adatom_A": "Mo 0.00 0.00 0.00; Mo -0.51 0.94 -2.08; Mo 0.44 -1.70 -1.62; Al 0.51 2.70 -0.13; Mo 2.18 0.92 -1.92; Mo -2.25 -1.57 -1.56; Mo -2.22 2.69 -0.30; Mo 3.15 -1.60 -1.57; Mo -3.26 0.94 -1.95"}, "rearranged structure": {"energy_over_the_terrace_site_eV": -0.804, "nearest_neighbours_A": "1 Mo at 2.54, 1 Mo at 2.63, 1 Mo at 2.64, 2 Mo at 2.69, 1 Al at 2.71, 1 Mo at 3.01", "distance_beyond_the_edge's_row_A": 0.01, "height_over_the_edge's_row_A": 0.06, "most_displaced_atom_of_the_slab": "Al, by 2.63 Å, with its neighbours 1 Mo at 2.60, 1 Mo at 2.67, 1 Mo at 2.71, 1 Mo at 2.89, 1 Mo at 3.04, 1 Mo at 3.08 Å", "adatom's_Bader_charge_e": -0.27, "adatom's_Hirshfeld_moment_muB": -0.02, "cell's_moment_muB": 1.08, "change_in_the_work_function_eV": 0.02, "atoms_around_the_adatom_A": "Mo 0.00 0.00 0.00; Mo 0.86 0.77 -2.26; Mo -0.92 -1.79 -1.69; Mo -2.64 0.01 -0.04; Mo -0.89 2.50 -0.42; Mo 2.69 -0.08 -0.03; Al 0.88 -2.52 0.45; Mo -1.84 0.77 -2.25; Mo 1.82 2.44 -0.42; Mo 1.85 -1.74 -1.83"}}, "clean_surface": {"work_function_eV": {"r²SCAN+rVV10": 4.49, "PBEsol": 4.47, "RPBE": 4.22}, "largest_Hirshfeld_moment_of_an_atom_muB": {"r²SCAN+rVV10": 0.33, "PBEsol": 0.0, "RPBE": 0.0}}, "free_atom": {"moment_muB": {"r²SCAN+rVV10": 6.0, "PBEsol": 6.0, "RPBE": 6.0}}, "notes_on_the_results": {"doubts": ["The search met a structure in which the atom has gone beneath the surface, or displaced or reacted with its atoms, and which is 0.15 eV lower in r²SCAN+rVV10. So any barriers are those of a metastable adatom, and the barrier to that structure, which wasn't calculated, may be lower.", "The clean slab is magnetic in r²SCAN+rVV10 (up to 0.33 μB on an atom), but not in PBEsol and RPBE. That magnetism may be an error of the functional, which its values then carry."]}, "run_times": ["r²SCAN+rVV10 relaxation of a bulk metal in the DFT code (1 atoms): 9 s on 8 vCPUs (AMD EPYC).", "r²SCAN+rVV10 relaxation of a clean slab (80 atoms): 1,762 s on 16 vCPUs (AMD EPYC).", "search for sites and paths on the learned potential PET-MAD-S v1.6.0 (81 atoms): 936 s on 8 vCPUs (AMD EPYC).", "r²SCAN+rVV10 single points that steer the search in the DFT code, 14 runs (81 atoms): 538 to 1,672 s each on 16 vCPUs (AMD EPYC, Intel Xeon).", "search for sites and paths on the learned potential PET-OMAD-S v1.0.0, corrected to the DFT points so far, 5 runs (81 atoms): 275 to 672 s each on 16 vCPUs (AMD EPYC).", "r²SCAN+rVV10 points that settle a minimum, and its search for lower states, in the DFT code, 4 runs (81 atoms): 1,455 to 1,867 s each on 16 vCPUs (AMD EPYC).", "r²SCAN+rVV10 points that settle a saddle, and its search for lower states, in the DFT code, 6 runs (81 atoms): 2,304 to 3,461 s each on 16 vCPUs (AMD EPYC).", "r²SCAN+rVV10 single point of a clean slab, with the search for lower states, in the DFT code (80 atoms): 2,103 s on 16 vCPUs (AMD EPYC).", "r²SCAN+rVV10 states of a free atom in the DFT code (1 atoms): 25 s on 8 vCPUs (AMD EPYC).", "r²SCAN+rVV10 single points for the adatom's vibrations in the DFT code, 6 runs (81 atoms): 865 to 1,665 s each on 16 vCPUs (AMD EPYC).", "PBEsol relaxation of a bulk metal in the DFT code (1 atoms): 7 s on 8 vCPUs (AMD EPYC).", "PBEsol relaxation of a clean slab, 2 runs (80 atoms): 90 to 532 s each on 16 vCPUs (AMD EPYC).", "PBEsol single point of a clean slab, with the search for lower states, in the DFT code (80 atoms): 535 s on 16 vCPUs (AMD EPYC).", "PBEsol states of a free atom in the DFT code (1 atoms): 10 s on 8 vCPUs (AMD EPYC).", "PBEsol points that settle a minimum, and its search for lower states, in the DFT code, 3 runs (81 atoms): 473 to 746 s each on 16 vCPUs (AMD EPYC).", "PBEsol points that settle a saddle, and its search for lower states, in the DFT code, 6 runs (81 atoms): 608 to 2,995 s each on 16 vCPUs (AMD EPYC).", "RPBE relaxation of a bulk metal in the DFT code (1 atoms): 7 s on 8 vCPUs (AMD EPYC).", "RPBE relaxation of a clean slab, 2 runs (80 atoms): 95 to 616 s each on 16 vCPUs (AMD EPYC).", "RPBE single point of a clean slab, with the search for lower states, in the DFT code (80 atoms): 762 s on 16 vCPUs (AMD EPYC).", "RPBE states of a free atom in the DFT code (1 atoms): 9 s on 8 vCPUs (AMD EPYC).", "RPBE points that settle a minimum, and its search for lower states, in the DFT code, 3 runs (81 atoms): 550 to 706 s each on 16 vCPUs (AMD EPYC).", "RPBE points that settle a saddle, and its search for lower states, in the DFT code, 6 runs (81 atoms): 710 to 1,546 s each on 16 vCPUs (AMD EPYC, Intel Xeon)."]}